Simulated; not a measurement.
{"step": "Si–F → bare Si + F in a nearby bond", "site": "a dangling bond on Si, backed by three Si (a centre of the Pb family)", "place": "0.9 Å into the Si from interface 1, Si(001) under SiO₂", "stack": "SiO₂ on Si(001) (model 3)", "series": ["F that leaves one passivated site, to end in a nearby bond (at H106, a dangling bond on Si, backed by three Si (a centre of the Pb family)) in a stack of SiO₂ on Si(001) (model 3), by the charge"], "model": "The clean cell has 208 atoms and is 10.9 × 10.9 Å in the plane. It repeats 18 Å of Si and 12 Å of amorphous SiO₂, with no vacuum. In the plane the Si has r²SCAN's lattice constant (a = 5.444 Å). The film is one small, fully bonded network of about 2.2 g/cm³, which stands in for the glass. The channel's atoms with one, two and three bonds to O number 2, 5 and 2 at interface 1, and 2, 5 and 0 at interface 2. The cell is one of 48 networks that were annealed by switching bonds under a model of springs, with six H atoms on chosen sorts of site. The learned potential PET-MAD relaxed the lowest, and r²SCAN chose among eight for a low energy, a clean gap, a small field in the channel and a usual density. The cell was aged until 47 anneals and pushes with PET-MAD proposed nothing that r²SCAN put 0.01 eV lower. r²SCAN then relaxed its atoms and its period. A real interface has many local structures, and this is only one. The disorder of so small a cell leaves a built-in field of about 0.5 V/nm in the film, in HSE06, which shifts its levels with depth.", "method": "Plane-wave PAW DFT in our DFT code, with waves that fade out about a cutoff of 510 eV and end at 561, the one k-point (¼, ¼, ¼) and 0.01 eV of Gaussian smearing. A model of springs sketched routes for this step, with its possible partners and the sides from which they meet. A learned potential followed those, and proposed 4 routes. The meta-GGA r²SCAN took a single point at each one's top, and relaxed the ends of each, with all atoms free in a fixed lattice. It ran a climbing-image nudged elastic band of five inner images on 3 of them, and the one with about the lowest top is given, with a preference for the named bonds and for low ends. The screened hybrid HSE06 then relaxed that route's ends and band again. The values in the double range-separated hybrid HISS are single points on HSE06's structures. The values in the GGA RPBE are single points on r²SCAN's structures. The periodic images of each stage's fitted dipole are removed by this study's own model of layered dielectrics. Every functional's start, top and end were solved with a search for lower electronic states. This is one step at one site of one model, and another mechanism can be lower. The energies have no vibrations, tunnelling or temperature.", "known_errors": "Against 10 measured activation energies of H₂'s reaction with dangling bonds and of the H's loss, with zero-point terms, HSE06 was 0.35 eV off on average (16% of their size). That missed our marks, but beat predicting no change between like cases. The others' mean misses were: HISS 0.36 eV (17%), r²SCAN 0.39 eV (18%). At the Si and Ge of a channel, its barriers counted from H₂ in the gas were on average 0.33 eV too low (21%), and its energies to free an H atom 0.48 eV too high (18%). Some of the measured barriers count from H₂ dissolved in the oxide, which could move that first error by 0.1 eV (6%) either way. Those are all in Si, SiGe, SiC or SiO₂, and no other material's, passivant's or step's energy was checked. In 162 cases drawn at random, a wider search from another seed found a top over 0.1 eV lower in r²SCAN for 11, by up to 1.05 eV (65% of its barrier). In 124 cases, VASP's r²SCAN barrier on the same structures differed by 0.01 eV on average (0.9%). A site alone was relaxed once from the clean stack's structure, with no search for lower forms. ", "notes": ["In HSE06 the path passes a well of at least 0.51 eV, so it is more than one step, and only one of its tops was climbed.", "In r²SCAN the path passes a well of at least 0.42 eV, so it is more than one step, and only one of its tops was climbed.", "In HSE06, HISS, r²SCAN and RPBE the top is lower with more unpaired spins than the path had, and has that state's energy, without a relaxation of its own."], "conventions": "The reaction energy is the end's less the start's. Each is this route's own local minimum, with the reactants or the products side by side, and their lowest form can lie well under it. Atoms keep their numbers in the clean stack, but for added ones and the site's own H, which follow those, and z runs across the layers. Each near atom is given in one periodic image, so a bond may cross the cell's edge. An IAO charge is an atom's charge in our DFT code's intrinsic atomic orbitals.", "bonds_in_HSE06": {"broken": ["Si93–Si101", "Si100–F209"], "formed": ["Si93–F209", "Si101–F209"]}, "barrier_eV": {"HSE06": 3.1, "HISS": 3.21, "r²SCAN": 2.85, "RPBE": 3.01}, "reverse_barrier_eV": {"HSE06": 1.32, "HISS": 1.35}, "reaction_energy_eV": {"HSE06": 1.79, "HISS": 1.87, "r²SCAN": 1.73, "RPBE": 1.85}, "agreement_of_the_functionals": {"spread_of_the_barrier": "0.36 eV, or 12% of HSE06's barrier", "all_give_the_reaction_energy_one_sign": true}, "paths": {"HSE06": {"note": "These energies are of the electronic state that the band followed. With the atoms unmoved, the search for lower states lowered the top by 0.18 eV. Only the start, top and end were searched at first.", "distance_along_it_angstrom": [0.0, 1.89, 3.38, 5.24, 6.47, 7.86, 9.58], "uncorrected_energy_eV": [0.0, 2.57, 2.06, 3.1, 3.16, 3.28, 1.79], "lengths_angstrom": {"Si93–Si101": [2.38, 2.35, 2.37, 2.35, 2.42, 3.0, 3.43], "Si93–F209": [3.27, 1.77, 1.63, 1.89, 2.42, 2.47, 1.88], "Si100–F209": [1.61, 2.45, 3.23, 3.73, 3.64, 3.16, 3.16], "Si101–F209": [4.54, 3.01, 2.95, 2.3, 1.77, 1.63, 1.69]}}, "r²SCAN": {"note": "These energies are of the electronic state that the band followed. With the atoms unmoved, the search for lower states lowered the top by 0.25 eV. Only the start, top and end were searched at first.", "distance_along_it_angstrom": [0.0, 1.85, 3.23, 4.99, 6.08, 7.49, 9.15], "uncorrected_energy_eV": [0.0, 2.49, 2.06, 2.95, 3.0, 3.11, 1.73], "lengths_angstrom": {"Si93–Si101": [2.39, 2.36, 2.37, 2.35, 2.42, 2.96, 3.42], "Si93–F209": [3.27, 1.81, 1.63, 1.92, 2.41, 2.5, 1.89], "Si100–F209": [1.62, 2.42, 3.2, 3.68, 3.6, 3.12, 3.15], "Si101–F209": [4.54, 3.02, 2.93, 2.3, 1.79, 1.64, 1.69]}}}, "rates": {"about": "Estimates as (kT/h) exp(−barrier/kT), with any zero-point term above, and with no entropy or tunnelling. They are for atoms that already lie as at that end, so the supply of a reactant isn't in them. A barrier under 0.15 eV has none, nor has a path with no top between its ends, or an end that is held or that lies over a dip. The isotope ratio is from the harmonic partition functions of the modes above. An error of 0.1 eV is a factor of 18 at 125 °C, and of 6 at 400 °C.", "forward at 125 °C": {"log10_per_second": {"HSE06": -26.3, "HISS": -27.7, "r²SCAN": -23.2, "RPBE": -25.2}, "spread_in_decades": 4.5}, "forward at 400 °C": {"log10_per_second": {"HSE06": -10.1, "HISS": -10.9, "r²SCAN": -8.2, "RPBE": -9.4}, "spread_in_decades": 2.7}, "reverse at 125 °C": {"log10_per_second": {"HSE06": -3.8, "HISS": -4.2}, "spread_in_decades": 2.8}, "reverse at 400 °C": {"log10_per_second": {"HSE06": 3.3, "HISS": 3.0}, "spread_in_decades": 1.7}}, "electrons_in_HSE06": {"gap of Si, eV": 1.13, "start": {"iao_charges": {"F209": -0.54, "Si100": 0.58, "Si93": -0.15, "Si101": 1.09}}, "top": {"iao_charges": {"F209": -0.53, "Si100": -0.11, "Si93": 0.0, "Si101": 1.44}, "hirshfeld_spins": {"Si100": -0.46, "Si93": 0.34}, "localised orbitals over the valence edge of Si": [{"eV": -0.02, "spin": "up", "filling": 1.0, "largest_shares": {"Si93": 0.29, "F209": 0.06, "Si87": 0.06, "Si79": 0.06}}, {"eV": 0.21, "spin": "down", "filling": 1.0, "largest_shares": {"Si100": 0.38, "Si93": 0.06}}, {"eV": 1.21, "spin": "down", "filling": 0.0, "largest_shares": {"Si93": 0.27, "Si87": 0.07, "Si100": 0.06, "F209": 0.06}}]}, "end": {"iao_charges": {"F209": -0.46, "Si100": -0.29, "Si93": 0.39, "Si101": 1.47}, "localised orbitals over the valence edge of Si": [{"eV": -0.08, "spin": "both", "filling": 1.0, "largest_shares": {"Si100": 0.28, "Si105": 0.07, "Si103": 0.05}}]}}, "ends_in_HSE06": {"start": [{"atom": "F209", "bonds_angstrom": {"Si100": 1.612}}, {"atom": "Si100", "bonds_angstrom": {"F209": 1.612, "Si105": 2.309, "Si92": 2.327, "Si93": 2.367}, "bond_angles_degrees": [102.1, 108.0, 109.2, 110.6, 112.2, 114.3]}, {"atom": "Si93", "bonds_angstrom": {"Si82": 2.353, "Si100": 2.367, "Si87": 2.371, "Si101": 2.385}, "bond_angles_degrees": [101.8, 102.8, 110.0, 110.2, 114.6, 117.4]}, {"atom": "Si101", "bonds_angstrom": {"O171": 1.631, "O144": 1.644, "Si94": 2.345, "Si93": 2.385}, "bond_angles_degrees": [106.5, 106.9, 108.8, 108.9, 109.5, 115.9]}], "end": [{"atom": "F209", "bonds_angstrom": {"Si101": 1.685, "Si93": 1.88}, "bond_angles_degrees": [148.2]}, {"atom": "Si100", "bonds_angstrom": {"Si93": 2.311, "Si105": 2.329, "Si92": 2.336}, "bond_angles_degrees": [89.5, 93.1, 102.7]}, {"atom": "Si93", "bonds_angstrom": {"F209": 1.88, "Si100": 2.311, "Si82": 2.332, "Si87": 2.378}, "bond_angles_degrees": [96.2, 97.5, 101.9, 107.8, 111.1, 133.8]}, {"atom": "Si101", "bonds_angstrom": {"O171": 1.599, "O144": 1.603, "F209": 1.685, "Si94": 2.303}, "bond_angles_degrees": [97.9, 103.7, 108.7, 113.7, 114.9, 115.5]}]}, "near_atoms_in_HSE06_angstrom": {"start": {"F209": [-2.73, -1.36, 0.21], "Si101": [1.49, 0.11, -0.59], "O171": [0.97, 0.96, 0.71], "Si93": [-0.19, -1.03, -1.83], "O174": [0.2, -2.12, 1.75], "O144": [2.56, -1.02, -0.08], "O203": [-0.76, 2.97, 0.63], "Si123": [0.52, 2.36, 1.38], "Si100": [-1.75, -2.34, -0.61], "O172": [-1.11, -0.27, 3.28], "Si105": [-0.38, -3.42, 0.91], "Si94": [2.6, 1.63, -1.98], "Si82": [-1.58, 0.37, -3.12], "O108": [-3.46, 1.59, -0.26], "Si104": [3.62, -2.17, -0.61], "Si87": [1.11, -2.41, -3.25], "H109": [3.9, 3.02, 0.61], "O107": [-4.75, -0.13, -1.42], "O200": [-0.97, -4.44, 2.06], "Si102": [4.32, 2.61, -0.74], "Si97": [-4.97, 0.98, -0.26], "Si86": [3.81, 0.27, -3.44], "Si92": [-2.97, -3.76, -1.99], "O197": [5.39, 0.21, 1.06], "Si74": [-2.93, -1.01, -4.55], "Si79": [-0.2, -3.71, -4.69], "Si83": [-4.35, -2.49, -3.37], "Si99": [-3.99, -5.38, -0.62]}, "top, those over 0.1 Å from the start": {"F209": [0.0, 0.0, 0.0], "Si101": [1.59, 0.24, -0.25], "O171": [1.71, 1.27, 1.0], "Si93": [-0.25, -1.17, -2.16], "O144": [2.53, -1.06, 0.01], "O203": [-0.5, 2.87, 0.55], "Si123": [0.74, 2.46, 1.51], "Si100": [-1.51, -2.6, -0.97], "Si94": [2.52, 1.55, -1.97], "Si82": [-1.66, 0.31, -3.23], "Si87": [1.2, -2.51, -3.34], "O200": [-1.06, -4.4, 1.98], "Si92": [-3.07, -3.86, -2.02], "Si74": [-3.0, -1.05, -4.61], "Si99": [-3.95, -5.49, -0.57]}, "end, those over 0.1 Å from the start": {"F209": [0.35, -0.28, -0.83], "Si101": [1.85, 0.3, -0.33], "O171": [1.37, 1.08, 0.98], "Si93": [-0.63, -1.41, -1.97], "O174": [0.17, -2.08, 1.66], "O144": [2.7, -1.02, -0.02], "O203": [-0.62, 2.8, 0.52], "Si123": [0.63, 2.45, 1.45], "Si100": [-2.15, -2.17, -0.4], "O172": [-1.04, -0.19, 3.22], "Si105": [-0.53, -3.33, 0.8], "Si94": [2.7, 1.65, -2.0], "Si82": [-1.65, 0.29, -3.19], "Si74": [-2.98, -1.07, -4.61]}}, "other_routes_in_r²SCAN": ["Its top lies 0.31 eV over the given one's.", "Its top lies 0.27 eV over the given one's."], "run_times": ["r²SCAN relaxation in our DFT code (208 atoms): 37 s on 16 vCPUs (AMD EPYC).", "r²SCAN single point with a search for lower states in our DFT code, 6 runs (208 atoms): 67 to 479 s each on 16 vCPUs (AMD EPYC, Intel Xeon).", "sketches of the reaction's routes from a model of springs: 4 s on 2 vCPUs (AMD EPYC).", "searches for saddles and their ends with a learned potential, and not DFT (208 atoms): 37 s on one shared H100.", "r²SCAN single point in our DFT code, 4 runs (208 atoms): 36 to 52 s each on 16 vCPUs (Intel Xeon 6975P-C, Intel Xeon Platinum 8488C).", "r²SCAN relaxation of a reaction's end in our DFT code, 9 runs (208 atoms): 55 to 226 s each on 16 vCPUs (AMD EPYC, AMD EPYC 9755, Intel Xeon, Intel Xeon 6975P-C, Intel Xeon Platinum 8488C).", "r²SCAN elastic band in our DFT code, 3 runs (208 atoms): 1,047 to 1,932 s each on 16 vCPUs (AMD EPYC, Intel Xeon, Intel Xeon 6975P-C).", "HSE06 relaxation in our DFT code (208 atoms): 17 s on one H200.", "HSE06 single point with a search for lower states in our DFT code (208 atoms): 27 s on one H200.", "HSE06 relaxation of a reaction's end in our DFT code, 3 runs (208 atoms): 294 to 588 s each on 16 vCPUs (Intel Xeon, Intel Xeon 6975P-C).", "HSE06 elastic band in our DFT code (208 atoms): 5,666 s on 16 vCPUs (Intel Xeon).", "HSE06 single point with a search for lower states in our DFT code, 4 runs (208 atoms): 27 to 38 s each on one H100.", "HSE06 single point with a search for lower states in our DFT code (208 atoms): 1,333 s on 16 vCPUs (AMD EPYC 9755).", "HISS single point with a search for lower states in our DFT code, 4 runs (208 atoms): 41 to 53 s each on one H100.", "HISS single point with a search for lower states in our DFT code (208 atoms): 50 s on one H200.", "HISS single point with a search for lower states in our DFT code (208 atoms): 1,151 s on 16 vCPUs (Intel Xeon 6975P-C).", "RPBE single point with a search for lower states in our DFT code, 6 runs (208 atoms): 53 to 246 s each on 16 vCPUs (AMD EPYC, Intel Xeon)."]}